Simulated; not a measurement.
{"formula": "OsPS", "space_group": "P2_1/c", "property": "relaxed structure and formation energy", "method": {"name": "r²SCAN", "program": "our DFT code", "known_error": "On compounds other than oxides and halides in our tests, it missed measured formation enthalpies by 0.06 eV per atom and volumes by 1.6% on average. Its competing phases and elements may have used one too. Put on one zero, their energies agreed within 0.13 meV per atom in nine of ten, but about one magnetic run in fifty ended in another state."}, "notes": ["A learned potential took the relaxation's first steps, and DFT finished it. No distortion of lower symmetry was looked for, except any that an order of spins or orbitals brings, so the crystal may be unstable against one.", "The values with spin–orbit coupling rest on a further run, with no atom moved. All the others leave it out. In our tests on six compounds, our DFT code and VASP differed by 0.01 eV per atom on average in the coupling's effect on the formation energy.", "The hull is built from a list of measured and predicted phases of these elements, in the same method. Most of those were relaxed by a learned potential and then loosely by DFT, which in a few left the potential's cell as it was.", "In our tests the cohesive energies of 22 transition metals missed by 0.4 eV per atom on average, and a compound carries its elements' errors in proportion.", "The formation energy is relative to hcp Os, black P (measured enthalpies usually start from red P or else from white P, which lies higher) and orthorhombic S₈.", "The relaxed crystal is itself among the listed phases, one from the Materials Project."], "values": {"formation_energy_eV_per_atom": -0.568, "energy_above_hull_meV_per_atom": 74, "cohesive_energy_eV_per_atom": 5.39, "band_gap_eV": 1.07, "gap_is_direct": false, "least_direct_gap_eV": 1.43, "density_g_per_cm3": 9.23, "volume_Å3_per_atom": 15.19, "magnetic_order": "none", "formation_energy_with_spin_orbit_eV_per_atom": -0.552, "band_gap_with_spin_orbit_eV": 0.97, "least_direct_gap_with_spin_orbit_eV": 1.37, "dimensions_of_bonding": 3, "is_polar": false, "nearest_neighbours_Å": {"P–S": 2.27, "Os–S": 2.32}, "neighbours": {"Os": "3 S (1 at 2.32 and 2 at 2.34 Å), 3 P (1 at 2.38, 1 at 2.39 and 1 at 2.40 Å) and 1 Os at 2.87 Å [OsS₃P₃ octahedron, angles 78 to 104°]", "P": "1 S at 2.27 Å and 3 Os (1 at 2.38, 1 at 2.39 and 1 at 2.40 Å)", "S": "1 P at 2.27 Å and 3 Os (1 at 2.32 and 2 at 2.34 Å)"}, "lowest_mixture_of_other_formulas": [{"formula": "OsP2", "space_group": "Pnnm", "share_of_atoms": 0.5, "formation_energy_eV_per_atom": -0.607, "structure_is_from": "the Materials Project"}, {"formula": "OsS2", "space_group": "Pa-3", "share_of_atoms": 0.5, "formation_energy_eV_per_atom": -0.496, "structure_is_from": "the Materials Project"}], "energy_above_that_mixture_meV_per_atom": -17}, "measured": ["Measured: density 9.24 g/cm³ (arsenopyrite type, 298 K, X-ray density)."], "structure": {"cell": {"a": 5.775, "b": 5.779, "c": 5.84, "beta": 110.77}, "sites": [["Os", "4e", 0.2267, 0.0027, 0.2078], ["P", "4e", 0.3496, 0.1229, 0.626], ["S", "4e", 0.1632, 0.6225, 0.309]], "relaxed_in": "r²SCAN", "before_relaxation": {"source": "a calculated one from the Materials Project", "space_group": "P2_1/c", "cell": {"a": 5.772, "b": 5.777, "c": 5.84, "beta": 110.63}, "sites": [["Os", "4e", 0.2271, 0.0029, 0.2076], ["P", "4e", 0.3497, 0.1229, 0.6256], ["S", "4e", 0.1633, 0.6221, 0.3085]]}}, "notes_on_the_results": {"notes": ["Through its 3 S, Os shares an edge with 1 Os, and corners with 4 Os (Os–S–Os 120 to 124°). That count leaves out P.", "The crystal lies 74 meV per atom above another structure of this formula, one from our own calculations in space group P2_1/c too but with its atoms arranged differently. That structure has a formation energy of −0.642 eV per atom and 15.4 Å³ per atom, and is listed with 12 atoms in its primitive cell. On its own mesh of k-points, that structure's gap is 1.6 eV in r²SCAN.", "No moments survive from a start with parallel spins.", "The band gap is indirect, from the zone-boundary point k = (0.5, 0, 0) to Γ. The least direct gap lies at a point near k = (0.05, 0.35, 0.12). Here k is in the reciprocal axes of the conventional cell.", "At its size, the gap in r²SCAN is typically 20 to 40% too narrow, by our tests, and can be under half the real one."]}, "run_times": {"relaxation_and_ground_state": ["Our DFT code, r²SCAN single point, 3 runs (12 atoms): from 8 s (36 k-points) to 15 s (240 k-points) on 4 vCPUs (AMD EPYC), summing to 34 s.", "Our DFT code, r²SCAN relaxation (12 atoms, 48 k-points, 9 steps): 17 s on 4 vCPUs (AMD EPYC).", "Our DFT code, r²SCAN single point with band energies (12 atoms, 48 k-points, bands at 126 k-points): 8 s on 16 vCPUs (AMD EPYC).", "Our DFT code, r²SCAN single point with band energies, 2 runs (12 atoms, 48 k-points): 8 s (bands at 30 k-points) and 18 s (bands at 57 k-points) on 4 vCPUs (AMD EPYC).", "Our DFT code, r²SCAN+SOC single point with band energies (12 atoms, 36 k-points, bands at 14 k-points): 8 s on 16 vCPUs (AMD EPYC).", "Together these used 9.4 vCPU-minutes."]}}